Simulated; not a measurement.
{"formula": "ThOs4As12", "space_group": "Im-3", "property": "spin–orbit splittings at the band edges", "method": {"name": "r²SCAN with spin–orbit coupling", "program": "dft", "known_error": "In our tests on 11 semiconductors with no atom heavier than tellurium, r²SCAN's split-off energies were typically 5% under the measured ones (in Carrier and Wei, arXiv:cond-mat/0403409), while its gaps are usually too narrow, and its spin splittings have had only one test against measurement (Sakano et al., arXiv:1205.3005)."}, "notes": ["The bands, and so the gap, were made self-consistent with spin–orbit coupling, with no atom moved.", "The crystal has an inversion, which with time reversal keeps every level twofold, so no band's spins are split."], "values": {"r²SCAN_gap_without_the_coupling_eV": 0.58, "r²SCAN_gap_with_the_coupling_eV": 0.53, "valence_top_at": "Γ", "conduction_bottom_at": "N", "valence_spin_splitting_meV": 0, "valence_spin_splitting_coefficient_α_eV_Å": 0, "conduction_spin_splitting_meV": 0, "conduction_spin_splitting_coefficient_α_eV_Å": 0}, "structure": {"cell": {"a": 8.56}, "sites": [["Th", "2a", 0, 0, 0], ["Os", "8c", 0.25, 0.25, 0.25], ["As", "24g", 0, 0.1487, 0.347]], "relaxed_in": "r²SCAN", "starting_structure": "a calculated one from the Materials Project"}, "ground_state": {"method": "r²SCAN", "program": "dft", "energy_above_hull_meV_per_atom": 0, "magnetic_order": "none"}, "notes_on_the_results": {"notes": ["Without the coupling, neither edge is a threefold level that lies clear of the other bands, so no split-off energy is given.", "The remaining notes are on the crystal's structure and ground state.", "At its size, the gap in r²SCAN is typically 20 to 40% too narrow, by our tests, and can be under half the real one."]}, "run_times": {"this_property": ["r²SCAN+SOC single point with band energies (17 atoms, 4×4×4 k-mesh, with a search for the band edges over many further k-points): 26 s on 16 vCPUs (AMD EPYC)."]}}